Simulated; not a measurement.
{"title": "NH₃(g) + CH₃* → NH₂* + CH₄(g), at a surface Ga atom on otherwise H-covered Al₀.₂₅Ga₀.₇₅N(0001)", "sort": "exchange with a surface group", "process": "epitaxy on Al₀.₂₅Ga₀.₇₅N from the vapour, or its doping, pretreatment or contamination", "equation": "NH₃(g) + CH₃* → NH₂* + CH₄(g)", "surface": "H-covered Al₀.₂₅Ga₀.₇₅N(0001): the face that ends in Ga. Three top atoms in four bear H, except at the reacting site. The site is two neighbouring top atoms (Ga and Ga), of which the first bears CH₃ and the second H. The step takes place at the first of those two atoms. In the equation, * marks a group on the surface.", "molecules": ["ammonia"], "series": [{"series": "exchange with a surface group, as the crystal changes (reaction: NH₃(g) + CH₃* → NH₂* + CH₄(g); face: (0001); cover of the other sites: H; other atom's group: H)", "what_changes": "the crystal", "here": "Al₀.₂₅Ga₀.₇₅N, at a surface Ga atom, with one top atom in four uncovered"}, {"series": "exchange with a surface group, as the reaction changes (crystal: Al₀.₂₅Ga₀.₇₅N; face: (0001); cover of the other sites: H; other atom's group: H; at a surface Ga atom, with one top atom in four uncovered)", "what_changes": "the reaction", "here": "NH₃(g) + CH₃* → NH₂* + CH₄(g)"}], "method": {"slab": "The slab has 8 atomic layers, and was built at the weighted mean of the r²SCAN+rVV10 lattice constants of GaN and AlN. Its atoms are in one fixed random arrangement, apart from the site's, and other arrangements would give other values. Its lowest two layers are held, as is the underside's ending of H on three dangling bonds in four and BF₃ on the fourth. The top's reconstruction and cover were chosen, and weren't tested against others. For this record DFT relaxed all but the 45 held atoms of the slab's 129 (Al₁₂Ga₃₆B₃CH₂₀N₄₈F₉), in a periodic cell of 10.94 by 10.94 Å at 120° (1.04 nm²) that is 25 Å high.", "dft": "Plane-wave PAW DFT in our DFT code, with a cutoff of 570 eV (around which the plane waves fade out), a 2×2 mesh of k-points shifted from Γ by 0.5 and 0.5 of a step, Gaussian smearing of 0.02 eV and a dipole correction. Each gas is one molecule in a box, at the same cutoff. Structures were converged on r²SCAN+rVV10's own forces, to 0.03 eV/Å unless a doubt says otherwise, by our optimiser, in which a learned potential only chooses the next point. Each energy is then a single point with a search for lower electronic states, magnetic ones included. The values in HSE06-D3(BJ), rev-vdW-DF2, RPBE and ωB97M-V are such single points on r²SCAN+rVV10's structures, and not those methods' own minima or saddles. RPBE has no dispersion term, so can put a state that dispersion binds, as it does a large adsorbed molecule, far too high.", "search": "Paths were searched with the potential PET-MAD (PET-MAD-S 1.6, learned from r²SCAN without spin), with D3(BJ) added. From 1 choice of reacting atoms it relaxed 95 poses with the bonds half made, tried to climb from 1 of them to saddles, and drove the bonds from 10 other starts, and found 8 paths, repeats included. One of the lowest paths was then tried in DFT. Each saddle has a negative curvature in DFT, and was followed down on both sides. A lower path, or another reaction altogether, may exist. Any barrier between the gas and the path's start wasn't searched for in DFT.", "zero_point_terms": "They are harmonic, from the vibrations of 12 atoms at and around the reacting bonds, with all the others held. Each is for r²SCAN+rVV10's own states, and needn't suit a method whose value is between others.", "warnings": "The optimiser's points go through the program's interface for dynamics, which can warn of a trajectory's energy whenever the search jumps to an unrelated structure. A real change of electronic state at a given structure shows against its single point, and is then listed as a doubt."}, "known_errors": ["This sort of step hasn't been checked against measurements. Where 17 of our saddles' energies from the gas were set against experiments, mostly for small molecules on silicon and metals, r²SCAN+rVV10 was off by 0.38 eV on average (70% of their mean size), and too low in 16. On the same structures the error was 0.30 eV (55%) in rev-vdW-DF2, 0.28 eV (51%) in RPBE.", "In 94 random steps of this kind, a second search with two to four times the tries found a path more than 0.1 eV lower, or one with no barrier, in 6, where barriers averaged 1.0 eV. Six slower ones hadn't ended, and neither search can find a mechanism that wasn't among its routes.", "On our structures, mostly of non-metals, VASP's single points repeated 133 of r²SCAN+rVV10's barriers to 0.008 eV on average (1% of their mean size), and 159 reaction energies to 0.012 eV (1%). A finer k-mesh moved such values by under 0.01 eV on average (under 1%), and by 0.17 eV at most.", "Energies are electronic ones, extrapolated to no smearing, with no zero-point, thermal or entropy terms and no spin–orbit coupling. They hold for this slab and coverage, and the slab's size wasn't varied for this case."], "doubts": ["Some of these results are doubtful; see the notes after them."], "reacting_bonds": {"site_and_mechanism": "the molecule's H atom bonds to the surface group's C atom, and the rest of the molecule stays on the surface", "bonds_to_form": ["H131–C126"], "bonds_to_break": ["N130–H131", "Ga6–C126"], "pairs_that_the_search_drew_together": ["N130–Ga6"]}, "outcome": "One saddle was found on the path.", "values": [{"quantity": "barrier", "definition": "The energy of the saddle less that of the path's start.", "eV": {"r²SCAN+rVV10": 1.56, "HSE06-D3(BJ)": 1.63, "rev-vdW-DF2": 1.51, "RPBE": 1.55, "ωB97M-V": 1.74}, "agreement": "The slab's 4 methods with dispersion span 0.23 eV, or 15% of r²SCAN+rVV10's value.", "zero_point_term_to_add_eV": {"r²SCAN+rVV10": -0.17}}, {"quantity": "saddle's energy from the gas", "definition": "The energy of the saddle less that of the reactants apart. It's negative where the saddle lies below the gas's level.", "eV": {"r²SCAN+rVV10": -0.53, "HSE06-D3(BJ)": -0.44, "rev-vdW-DF2": -0.33, "RPBE": 0.3, "ωB97M-V": -0.35}, "agreement": "The slab's 4 methods with dispersion agree on the sign, and span 0.20 eV, or 38% of r²SCAN+rVV10's value. RPBE, without dispersion, has the opposite sign to r²SCAN+rVV10.", "zero_point_term_to_add_eV": {"r²SCAN+rVV10": -0.02}}, {"quantity": "reverse barrier", "definition": "The energy of the saddle less that of the path's end.", "eV": {"r²SCAN+rVV10": 0.18, "HSE06-D3(BJ)": 0.21, "rev-vdW-DF2": 0.21, "RPBE": 0.32, "ωB97M-V": 0.33}, "agreement": "The slab's 4 methods with dispersion span 0.15 eV, or 83% of r²SCAN+rVV10's value.", "zero_point_term_to_add_eV": {"r²SCAN+rVV10": -0.07}}, {"quantity": "adsorption energy", "definition": "The energy of the path's start less that of the reactants apart. It's negative where the gas binds, before it reacts. Only places near the reacting sites were searched.", "eV": {"r²SCAN+rVV10": -2.09, "HSE06-D3(BJ)": -2.07, "rev-vdW-DF2": -1.84, "RPBE": -1.25, "ωB97M-V": -2.09}, "agreement": "The slab's 4 methods with dispersion agree on the sign, and span 0.25 eV, or 12% of r²SCAN+rVV10's value. RPBE, without dispersion, has the same sign as r²SCAN+rVV10.", "zero_point_term_to_add_eV": {"r²SCAN+rVV10": 0.15}}, {"quantity": "reaction energy", "definition": "The energy of the products apart less that of the reactants apart. It's negative where the step releases energy. The surface after was relaxed from this path's end, and may not be in its lowest form.", "eV": {"r²SCAN+rVV10": -0.79, "HSE06-D3(BJ)": -0.71, "rev-vdW-DF2": -0.73, "RPBE": -0.64, "ωB97M-V": -0.73}, "agreement": "The slab's 4 methods with dispersion agree on the sign, and span 0.08 eV, or 10% of r²SCAN+rVV10's value. RPBE, without dispersion, has the same sign as r²SCAN+rVV10.", "zero_point_term_to_add_eV": {"r²SCAN+rVV10": 0.05}}, {"quantity": "reaction energy to the lowest product found", "definition": "The same equation's energy, to the lowest product of a separate search over sites and conformers, which a learned potential proposed and DFT relaxed. No path to that product was calculated. This case's series take this value. In it Ga6 is bonded to N20, N17, N16 and N130; Ga10 is bonded to N20, N22, N24 and N130; N130 is bonded to H133, H132, Ga6 and Ga10.", "eV": {"r²SCAN+rVV10": -0.89, "HSE06-D3(BJ)": -0.81, "rev-vdW-DF2": -0.83, "RPBE": -0.74, "ωB97M-V": -0.82}, "agreement": "The slab's 4 methods with dispersion agree on the sign, and span 0.08 eV, or 9% of r²SCAN+rVV10's value. RPBE, without dispersion, has the same sign as r²SCAN+rVV10."}, {"quantity": "reaction energy before anything leaves", "definition": "The energy of the path's end less that of the reactants apart.", "eV": {"r²SCAN+rVV10": -0.71, "HSE06-D3(BJ)": -0.64, "rev-vdW-DF2": -0.54, "RPBE": -0.02, "ωB97M-V": -0.68}, "agreement": "The slab's 4 methods with dispersion agree on the sign, and span 0.17 eV, or 24% of r²SCAN+rVV10's value.", "zero_point_term_to_add_eV": {"r²SCAN+rVV10": 0.05}}, {"quantity": "desorption energy of what leaves", "definition": "The energy of the products apart less that of the path's end. It includes the surface's relaxation afterwards, and no barrier to it was searched for.", "eV": {"r²SCAN+rVV10": -0.08, "HSE06-D3(BJ)": -0.06, "rev-vdW-DF2": -0.19, "RPBE": -0.62, "ωB97M-V": -0.04}, "agreement": "The slab's 4 methods with dispersion agree on the sign, and span 0.15 eV. RPBE, without dispersion, has the same sign as r²SCAN+rVV10.", "zero_point_term_to_add_eV": {"r²SCAN+rVV10": 0.0}}], "rate_constants": {"about": "log₁₀ of rates in s⁻¹ over one saddle at one site, by harmonic transition-state theory. Each takes its method's energies, and r²SCAN+rVV10's quantum vibrations of the atoms that the zero-point terms cover, with those under 50 cm⁻¹ raised to that. The spread is that of the methods with dispersion. It isn't the whole error, since tunnelling, other paths, anharmonic motion and the other atoms' entropy are left out. None is given where a barrier is too low for the theory, or from a molecule that the method binds by under 3kT. They haven't been checked against measurements, and aren't rates of growth or etching.", "tables": [{"of": "From the gas over the saddle. It's for a free site and an ideal gas at 1 Torr, and holds while adsorbed molecules mostly desorb again. None is given where they would mostly fill the site.", "rates": [{"celsius": 700, "log10_per_second": {"r²SCAN+rVV10": 4.6, "HSE06-D3(BJ)": 4.1, "rev-vdW-DF2": 3.5, "RPBE": 0.3, "ωB97M-V": 3.7}, "spread_in_decades": 1.1}, {"celsius": 900, "log10_per_second": {"r²SCAN+rVV10": 4.2, "HSE06-D3(BJ)": 3.8, "rev-vdW-DF2": 3.3, "RPBE": 0.6, "ωB97M-V": 3.4}, "spread_in_decades": 0.9}, {"celsius": 1100, "log10_per_second": {"r²SCAN+rVV10": 3.9, "HSE06-D3(BJ)": 3.6, "rev-vdW-DF2": 3.2, "RPBE": 0.9, "ωB97M-V": 3.3}, "spread_in_decades": 0.7}]}, {"of": "From the path's start over the saddle. The molecule can desorb instead, so this doesn't rank gases by how readily they react.", "rates": [{"celsius": 700, "log10_per_second": {"r²SCAN+rVV10": 5.7, "HSE06-D3(BJ)": 5.3, "rev-vdW-DF2": 5.9, "RPBE": 5.7, "ωB97M-V": 4.7}, "spread_in_decades": 1.2}, {"celsius": 900, "log10_per_second": {"r²SCAN+rVV10": 6.9, "HSE06-D3(BJ)": 6.6, "rev-vdW-DF2": 7.1, "RPBE": 7.0, "ωB97M-V": 6.2}, "spread_in_decades": 0.9}, {"celsius": 1100, "log10_per_second": {"r²SCAN+rVV10": 7.8, "HSE06-D3(BJ)": 7.6, "rev-vdW-DF2": 8.0, "RPBE": 7.9, "ωB97M-V": 7.2}, "spread_in_decades": 0.8}]}]}, "states": {"about": "All of these are r²SCAN+rVV10's, unless a key names another method. An atom's number is its place in the cell, and a bonded neighbour is any atom within about 1.3 times the sum of the covalent radii, which at a saddle can be a mere contact. Energies count from the surface before the step, with any arriving gas far away. An imaginary wavenumber is from DFT's curvature along a direction that the optimiser's model gave, so its size is a lower limit. Stiff vibrations are the harmonic ones above 1300 cm⁻¹, of the atoms around the reacting bonds alone. A slab's gap and edges are those of the whole thin slab at its k-points, surface states and underside included, so they aren't the material's own. Those points omit Γ, so they can overstate even the slab's gap, and serve only to compare states. Where a molecule has no bound empty level, its LUMO is a state of its box. The dipole is the whole cell's, and is positive where its positive end is on top.", "in_order": [{"state": "the surface before the step", "is": "a minimum", "lengths_Å": {"Ga6–C126": 1.96}, "stiff_vibrations_per_cm": [1441, 1447, 3038, 3108, 3137], "bonded_neighbours_Å": {"Ga6": "C126 1.96, N17 1.98, N16 2.00, N20 2.00", "C126": "H129 1.09, H127 1.09, H128 1.09, Ga6 1.96"}, "bader_charges_e": {"Ga6": 1.53, "C126": -0.42}, "gap_eV": {"r²SCAN+rVV10": 3.49, "HSE06-D3(BJ)": 4.39}, "band_edges_from_the_vacuum_eV": {"r²SCAN+rVV10": {"highest_filled": -7.46, "lowest_empty": -3.97}, "HSE06-D3(BJ)": {"highest_filled": -7.98, "lowest_empty": -3.59}}, "dipole_e_Å": 0.44}, {"state": "the arriving gas", "is": "a molecule of NH₃", "lengths_Å": {"N130–H131": 1.01}, "stiff_vibrations_per_cm": [1670, 1670, 3475, 3593, 3595], "bonded_neighbours_Å": {"N130": "H133 1.01, H131 1.01, H132 1.01", "H131": "N130 1.01"}, "bader_charges_e": {"N130": -1.05, "H131": 0.35}, "homo_lumo_gap_eV": {"r²SCAN+rVV10": 6.24, "HSE06-D3(BJ)": 6.76}}, {"state": "the path's start", "is": "a minimum", "energy_eV": -2.09, "lengths_Å": {"H131–C126": 2.47, "N130–H131": 1.02, "Ga6–C126": 1.97, "N130–Ga6": 3.74}, "bonded_neighbours_Å": {"Ga6": "C126 1.97, N17 1.98, N16 1.98, N20 1.99", "C126": "H129 1.09, H127 1.09, H128 1.09, Ga6 1.97", "N130": "H131 1.02, H132 1.02, H133 1.02, Ga1 2.03", "H131": "N130 1.02"}, "bader_charges_e": {"Ga6": 1.55, "C126": -0.43, "N130": -1.18, "H131": 0.44, "sum over the atoms from the gas": 0.14}, "gap_eV": {"r²SCAN+rVV10": 3.63, "HSE06-D3(BJ)": 4.53}, "dipole_e_Å": 0.91, "other_bonds_since_the_reactants": "Ga1–N130 formed"}, {"state": "the saddle", "is": "a saddle", "energy_eV": -0.53, "lengths_Å": {"H131–C126": 1.26, "N130–H131": 1.57, "Ga6–C126": 2.24, "N130–Ga6": 3.31}, "angles_deg": {"N130–H131–C126": 160, "Ga6–C126–H131": 71}, "imaginary_wavenumber_per_cm": 764, "bonded_neighbours_Å": {"Ga6": "N16 1.91, N17 1.92, N20 1.95, C126 2.24", "C126": "H129 1.09, H128 1.09, H127 1.10, H131 1.26, Ga6 2.24", "N130": "H132 1.01, H133 1.02, Ga1 1.90", "H131": "C126 1.26"}, "bader_charges_e": {"Ga6": 1.64, "C126": -0.43, "N130": -1.26, "H131": 0.33}, "gap_eV": {"r²SCAN+rVV10": 3.49, "HSE06-D3(BJ)": 4.4}, "dipole_e_Å": 0.8, "other_bonds_since_the_reactants": "Ga1–N130 formed"}, {"state": "the path's end", "is": "a minimum", "energy_eV": -0.71, "lengths_Å": {"H131–C126": 1.11, "N130–H131": 2.25, "Ga6–C126": 2.64, "N130–Ga6": 3.63}, "bonded_neighbours_Å": {"Ga6": "N16 1.88, N17 1.89, N20 1.92", "C126": "H129 1.09, H128 1.09, H127 1.09, H131 1.11", "N130": "H132 1.01, H133 1.01, Ga1 1.86", "H131": "C126 1.11"}, "bader_charges_e": {"Ga6": 1.64, "C126": -0.09, "N130": -1.3, "H131": 0.04}, "gap_eV": {"r²SCAN+rVV10": 2.78, "HSE06-D3(BJ)": 3.79}, "dipole_e_Å": 0.68, "other_bonds_since_the_reactants": "Ga1–N130 formed"}, {"state": "the surface after the step", "is": "a minimum", "lengths_Å": {"N130–Ga6": 2.07}, "stiff_vibrations_per_cm": [1544, 3437, 3528], "bonded_neighbours_Å": {"Ga6": "N16 1.92, N17 1.93, N20 1.99, N130 2.07", "N130": "H132 1.02, H133 1.02, Ga6 2.07, Ga1 2.09"}, "bader_charges_e": {"Ga6": 1.67, "N130": -1.3}, "gap_eV": {"r²SCAN+rVV10": 3.57, "HSE06-D3(BJ)": 4.46}, "band_edges_from_the_vacuum_eV": {"r²SCAN+rVV10": {"highest_filled": -7.08, "lowest_empty": -3.51}, "HSE06-D3(BJ)": {"highest_filled": -7.6, "lowest_empty": -3.13}}, "dipole_e_Å": 0.69, "other_bonds_since_the_reactants": "Ga1–N130 formed"}, {"state": "the leaving gas", "is": "a molecule of CH₄", "lengths_Å": {"H131–C126": 1.09}, "bonded_neighbours_Å": {"C126": "H131 1.09, H129 1.09, H127 1.09, H128 1.09", "H131": "C126 1.09"}, "bader_charges_e": {"C126": 0.02, "H131": -0.01}, "homo_lumo_gap_eV": {"r²SCAN+rVV10": 9.73, "HSE06-D3(BJ)": 10.18}}]}, "structures": {"about": "Positions in Å of the reacting groups and the atoms that hold them, with the vacuum along +z. The slab is periodic in its plane, so two bonded atoms may be printed a cell apart. The minima and saddles are r²SCAN+rVV10's.", "the path's start": "Ga1 3.66 -0.01 16.25; Ga6 3.64 3.17 16.47; N16 4.57 1.60 15.72; N17 1.80 3.19 15.73; N20 4.57 4.73 15.64; C126 3.67 3.27 18.44; H127 3.63 4.32 18.76; H128 2.80 2.78 18.87; H129 4.59 2.86 18.85; N130 3.73 -0.10 18.28; H131 3.77 0.82 18.71; H132 2.91 -0.59 18.64; H133 4.56 -0.63 18.54", "the saddle": "Ga1 3.65 -0.01 16.36; Ga6 3.64 3.12 16.29; N16 4.59 1.58 15.68; N17 1.80 3.19 15.73; N20 4.56 4.72 15.66; C126 3.62 3.19 18.53; H127 3.59 4.22 18.14; H128 2.73 3.12 19.15; H129 4.54 3.15 19.13; N130 3.62 0.42 18.21; H131 3.61 1.99 18.15; H132 2.81 0.06 18.71; H133 4.44 0.11 18.71", "the path's end": "Ga1 3.64 -0.03 16.43; Ga6 3.64 3.14 16.15; N16 4.58 1.57 15.71; N17 1.80 3.19 15.73; N20 4.57 4.74 15.65; C126 3.62 3.42 18.77; H127 3.58 4.33 18.17; H128 2.71 3.39 19.37; H129 4.52 3.45 19.37; N130 3.60 0.19 18.27; H131 3.64 2.44 18.24; H132 2.79 -0.24 18.72; H133 4.42 -0.16 18.75"}, "notes_on_the_results": {"doubts": ["The products apart lie below the path's end, so the surface or the molecule has rearranged, and the desorption energy is no plain binding energy."]}, "run_times": ["relaxations with the learned potential PET-MAD and D3(BJ) (129 atoms): 46 s on 8 vCPUs (AMD EPYC).", "search for the step's paths with the learned potential PET-MAD and D3(BJ), 2 runs (133 atoms): 978 to 1,493 s each on 16 vCPUs (AMD EPYC).", "r²SCAN+rVV10 relaxation in our DFT code, with the learned potential PET-MAD choosing the steps, 6 runs (128 to 133 atoms): 57 to 232 s each on 16 vCPUs (AMD EPYC).", "r²SCAN+rVV10 single point in our DFT code, with a search for lower electronic states, 9 runs (128 to 133 atoms): 128 to 208 s each on 16 vCPUs (AMD EPYC).", "r²SCAN+rVV10 relaxation of a molecule in our DFT code, with the learned potential PET-MAD choosing the steps, 2 runs (4 to 5 atoms): 22 to 29 s each on 8 vCPUs (AMD EPYC).", "r²SCAN+rVV10 single point of a molecule in our DFT code, with a search for lower electronic states, 2 runs (4 to 5 atoms): 16 to 28 s each on 8 vCPUs (AMD EPYC).", "r²SCAN+rVV10 search for saddles and their ends in our DFT code, with the learned potential PET-MAD choosing the steps (133 atoms): 583 s on 16 vCPUs (AMD EPYC).", "search for the lowest product with the learned potential PET-MAD and D3(BJ), 2 runs (133 atoms): 178 to 234 s each on 16 vCPUs (AMD EPYC, Intel Xeon).", "rev-vdW-DF2 single point of a molecule in our DFT code, with a search for lower electronic states, 2 runs (4 to 5 atoms): 11 to 24 s each on 8 vCPUs (AMD EPYC).", "RPBE single point of a molecule in our DFT code, with a search for lower electronic states, 2 runs (4 to 5 atoms): 7 to 13 s each on 8 vCPUs (AMD EPYC).", "HSE06-D3(BJ) single point of a molecule in our DFT code, with a search for lower electronic states, 2 runs (4 to 5 atoms): 12 to 25 s each on 8 vCPUs (AMD EPYC).", "ωB97M-V single point of a molecule in our DFT code, with a search for lower electronic states, 2 runs (4 to 5 atoms): 30 to 49 s each on 8 vCPUs (AMD EPYC).", "rev-vdW-DF2 single point in our DFT code, with a search for lower electronic states, 2 runs (128 to 129 atoms): 78 to 129 s each on 16 vCPUs (AMD EPYC).", "RPBE single point in our DFT code, with a search for lower electronic states, 2 runs (128 to 129 atoms): 115 to 120 s each on 16 vCPUs (AMD EPYC, Intel Xeon).", "HSE06-D3(BJ) single point in our DFT code, with a search for lower electronic states (129 atoms): 22 s on one H200.", "ωB97M-V single point in our DFT code, with a search for lower electronic states (129 atoms): 61 s on one H200.", "rev-vdW-DF2 single points on 4 structures in our DFT code, with a search for lower electronic states (133 atoms): 524 s on 16 vCPUs (AMD EPYC).", "RPBE single points on 4 structures in our DFT code, with a search for lower electronic states (133 atoms): 438 s on 16 vCPUs (AMD EPYC).", "HSE06-D3(BJ) single points on 4 structures in our DFT code, with a search for lower electronic states (133 atoms): 107 s on one H200.", "ωB97M-V single points on 4 structures in our DFT code, with a search for lower electronic states (133 atoms): 241 s on one H200.", "r²SCAN+rVV10 force constants by finite differences in our DFT code, 5 runs (128 to 133 atoms): 760 to 1,600 s each on 16 vCPUs (AMD EPYC).", "r²SCAN+rVV10 force constants by finite differences in our DFT code, 2 runs (4 to 5 atoms): 49 to 104 s each on 8 vCPUs (AMD EPYC).", "HSE06-D3(BJ) single point in our DFT code, with a search for lower electronic states (128 atoms): 23 s on one H100.", "ωB97M-V single point in our DFT code, with a search for lower electronic states (128 atoms): 62 s on one H100."]}